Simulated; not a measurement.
{"formula": "ScHfRu", "space_group": "Amm2", "property": "plasma frequency and Fermi velocity", "method": {"name": "r²SCAN", "program": "The DFT code and BoltzTraP2 26.3.1", "known_error": "In our tests on 28 metals, its plasma frequencies missed the measured ones by 13% in the median and were mostly too high, most of all in the magnets Fe and FeSn, at 1.7 and 2.6 times the measured."}, "notes": ["BoltzTraP2 interpolated the bands from 2100 irreducible k-points. The sums over the Fermi surface are at 300 K, without spin–orbit coupling. The plasma frequency is Drude's, unscreened. All electrons are taken to have one mean free path λ, which isn't calculated. Correlations that make electrons heavier are left out."], "structure": {"cell": {"a": 4.759, "b": 3.286, "c": 14.396}, "sites": [["Sc", "2a", 0, 0, 0], ["Sc", "2b", 0.5, 0, 0.1454], ["Hf", "2a", 0, 0, 0.2961], ["Hf", "2b", 0.5, 0, 0.4457], ["Ru", "2a", 0, 0, 0.6491], ["Ru", "2b", 0.5, 0, 0.804]], "relaxed_in": "r²SCAN", "starting_structure": "a calculated one from the Alexandria database"}, "values": {"plasma_frequency_eV": 3.84, "rms_fermi_velocity_1e5_m_per_s": 4.24, "resistivity_times_mean_free_path_1e-16_ohm_m2": 14.9, "lowest_plasma_frequency_eV": 3.19, "highest_plasma_frequency_eV": 4.33, "resistivity_times_mean_free_path_along_best_axis_1e-16_ohm_m2": 11.4, "resistivity_times_mean_free_path_along_worst_axis_1e-16_ohm_m2": 24.4}, "ground_state": {"method": "r²SCAN", "program": "dft", "energy_above_hull_meV_per_atom": 87, "magnetic_order": "none"}, "notes_on_the_results": {"notes": ["The plasma frequency is 4.33 eV along a, 3.90 along b and 3.19 along c, with a root mean square of 3.84. On their own k-mesh, these sums have 0.59 states per eV and atom at the Fermi level.", "The resistivity times λ is 11.4 × 10⁻¹⁶ Ω m² along a, 13.7 along b and 24.4 along c, with a harmonic mean of 14.9."]}, "run_times": {"this_property": ["r²SCAN single point with band energies (6 atoms, 384 k-points, bands at 144 k-points): 26 s on 4 vCPUs (AMD EPYC).", "r²SCAN single point with band energies, 6 runs (6 atoms, 384 k-points): from 14 s (bands at 307 k-points) to 34 s (bands at 2,100 k-points) on 16 vCPUs (AMD EPYC), summing to 1.9 min.", "BoltzTraP2, band interpolation and Boltzmann transport, 4 runs (6 atoms, 5 bands): from 4 s (144 irreducible k-points) to 29 s (2,100 irreducible k-points) on 4 vCPUs (Intel Xeon), summing to 42 s.", "Together these used 36 vCPU-minutes."]}}